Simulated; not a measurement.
{"formula": "Cs2SrPuO4", "space_group": "P2/m", "property": "magnetic ground state among collinear orders", "method": {"name": "r²SCAN", "program": "dft", "known_error": "On compounds of Ce, Yb and the actinides in our tests, it told rightly whether a magnet has a net moment or is an antiferromagnet in 29 of 41, and gave moments to 30 of 43 that have no magnetic order."}, "notes": ["The moments are spins alone, and a site's is that within a sphere whose radius is about 0.4 of its atom's shortest bond.", "A label such as O1 counts that element's sites, in the structure's order.", "The values with spin–orbit coupling rest on a further run, with no atom moved and the spins started along c. All the others leave it out. A small change in an actinide's spin doesn't show that the coupling matters little.", "A partly filled 5f shell has several states in r²SCAN, and a calculation can end in one that is up to 0.1 eV per atom above the lowest, with another gap and another ranking of the magnetic orders.", "The moments on plutonium are the spins alone, without the orbital moment, which opposes the spin and is usually as large or larger. The real moments on plutonium, and their order, may be quite different, or they may vanish.", "r²SCAN puts the filled 5f levels of plutonium too high and the empty ones too low, so the real gap may be much wider than r²SCAN's, as it was by 1.5 to 2 eV in our tests of three dioxides.", "With spin–orbit coupling a gap in r²SCAN is usually too narrow, so it needn't be nearer the real one than the gap without."], "caution": "Some of these results are doubtful; see the notes after them.", "structure": {"cell": {"a": 6.371, "b": 3.675, "c": 7.185, "beta": 107.88}, "sites": [["Cs", "1a", 0, 0, 0], ["Cs", "1e", 0.5, 0.5, 0], ["Sr", "1f", 0, 0.5, 0.5], ["Pu", "1g", 0.5, 0, 0.5], ["O", "2m", 0.2652, 0, 0.6652], ["O", "2n", 0.2991, 0.5, 0.3289]], "relaxed_in": "r²SCAN", "starting_structure": "a calculated one from the Alexandria database"}, "values": {"magnetic_order": "antiferromagnetic", "kind_of_order_is_decided_in_this_method": true, "net_moment_μB_per_formula_unit": 0.0, "site_moments_μB": {"Pu": [3.54, -3.54], "O1": [0.06, -0.06]}, "with_spin_orbit": {"sizes_of_spin_moments_μB": {"Pu": 3.37}}, "without_it_on_the_same_k_points": {"sizes_of_spin_moments_μB": {"Pu": 3.54}}, "list_of_orders": [{"order": "the ground state's order (spins opposed in all of the Pu–Pu pairs at 3.68 Å, all at 6.37 Å and all at 7.18 Å)", "energy_meV_per_magnetic_atom": -2.3}, {"order": "spins opposed in all of the Pu–Pu pairs at 3.68 Å, all at 6.37 Å and none at 7.18 Å", "energy_meV_per_magnetic_atom": -2.3}, {"order": "spins opposed in all of the Pu–Pu pairs at 3.68 Å, none at 6.37 Å and none at 7.18 Å", "energy_meV_per_magnetic_atom": -2.0}, {"order": "spins opposed in all of the Pu–Pu pairs at 3.68 Å, none at 6.37 Å and all at 7.18 Å", "energy_meV_per_magnetic_atom": -1.9}, {"order": "parallel spins", "energy_meV_per_magnetic_atom": 0}]}, "ground_state": {"method": "r²SCAN", "program": "dft", "energy_above_hull_meV_per_atom": 0}, "notes_on_the_results": {"notes": ["By their coarse meshes of k-points, the list's energies can be several meV off.", "Spins are opposed in all of the Pu–Pu pairs at 3.67 Å. The spins form alternating (1 1 −1) layers, 3.0 Å apart.", "This is the lowest state found from nine collinear starts. The list's distances and energies, per Pu, are from rougher runs with fewer k-points, on the structure relaxed from parallel spins. With the two compared states relaxed and with the full k-points, this state lies 2.6 meV per Pu below parallel spins. The list leaves out further states, from −0.6 up."]}}